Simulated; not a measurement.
{"formula": "BaLu2O4", "space_group": "Pnma", "property": "core-level binding energy in X-ray photoemission", "of": {"line": "Lu 4d5/2"}, "method": {"name": "HSE06 without the valence electrons' spin–orbit coupling, with a core electron taken out of one atom in a supercell of 84 atoms, and the valence electrons relaxed (ΔSCF)", "program": "dft", "known_error": "In our tests without moments, this calculation in HSE06 put 15 measured lines of elements past Ti too low by 0.4 to 2.8 eV, so only differences between one element's crystals should be set against measurements."}, "notes": ["The hole leaves the supercell charged. The DFT code adds 0.46 eV for its periodic images, with the electrons' permittivity of 4.1 to 4.2 that it gives in r²SCAN.", "Counted from the valence band's top, an energy tells as much of that top as of the atom's charge, and a spectrum that is counted from the Fermi level would lie higher.", "The sites of Lu are numbered as the structure lists them, and a value without a site is the mean over its atoms.", "The energies are the calculation's own, with no measured line to set their scale. In the supercell, the DFT code's search for a lower state of the electrons was off. Satellites, vibrations and surfaces are left out.", "The remaining notes are on the crystal's structure and ground state.", "The gap in r²SCAN is typically 20 to 30% too narrow, by our tests."], "caution": "The crystal's structure or ground state is in some doubt; see the notes after the results.", "structure": {"cell": {"a": 10.3, "b": 3.379, "c": 11.931}, "sites": [["Ba", "4c", 0.2464, 0.25, 0.1499], ["Lu", "4c", 0.0724, 0.25, 0.3897], ["Lu", "4c", 0.0781, 0.25, 0.8922], ["O", "4c", 0.07, 0.25, 0.5738], ["O", "4c", 0.2907, 0.25, 0.8461], ["O", "4c", 0.3865, 0.25, 0.5179], ["O", "4c", 0.4805, 0.25, 0.2825]], "relaxed_in": "r²SCAN", "starting_structure": "a calculated one from the Materials Project"}, "values": {"binding_energy_from_the_valence_band_top_eV": 187.75, "binding_energy_from_the_valence_band_top_by_site_eV": {"Lu1": 187.84, "Lu2": 187.67}, "counted_from": "the valence band's top"}, "ground_state": {"method": "r²SCAN", "program": "dft", "energy_above_hull_meV_per_atom": 0, "magnetic_order": "none"}, "notes_on_the_results": {"notes": ["The same calculation in plain r²SCAN gives a mean of 189.27 eV. Part of that difference is the core's own, and alike in all of the element's crystals.", "The remaining notes are on the crystal's structure and ground state.", "Learned potentials relaxed some other structures of this formula and put them higher, and DFT didn't calculate them, so one may still be lower."]}, "run_times": {"this_property": ["HSE06 single point (28 atoms, 12 k-points): 92 s on 16 vCPUs (AMD EPYC).", "r²SCAN DFPT permittivity and Born charges with their ground state (28 atoms, 24 k-points, 160-point k-mesh for the field's response in a reduced basis): 6.8 min on 16 vCPUs (AMD EPYC).", "pydefect, image-charge correction: 2 s on 4 vCPUs (AMD EPYC).", "HSE06 ΔSCF core-level binding energy from a ground state and a spin-polarised core-hole run, 2 runs (84 atoms, 4 k-points): 40 to 47 min each on 32 vCPUs (Intel Xeon).", "r²SCAN single point (28 atoms, 12 k-points): 11 s on 4 vCPUs (AMD EPYC).", "r²SCAN ΔSCF core-level binding energy from a ground state and a spin-polarised core-hole run, 2 runs (84 atoms, 4 k-points): 82 to 83 s each on 16 vCPUs (AMD EPYC).", "Together these used 49 vCPU-hours."]}}